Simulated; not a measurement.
{"formula": "Y3Cu2Au4", "space_group": "C2/m", "property": "Mössbauer parameters", "of": {"nucleus": "197Au"}, "method": {"name": "r²SCAN", "program": "dft", "known_error": "Those of linear gold(I) were 11 to 38% too small, and those of square-planar gold(III) up to 1.9 mm/s off, most of all where the measured one is near zero."}, "notes": ["Spin–orbit coupling is left out, which can move the gradients at and beside Au. In our tests it moved some heavy elements' by next to nothing, and Bi's in Bi₂Se₃ by over half.", "The line was fitted to shifts from −1.47 to +2.45 mm/s, so one outside that range may be further off."], "structure": {"cell": {"a": 10.571, "b": 4.47, "c": 8.6, "beta": 114.53}, "sites": [["Y", "2a", 0, 0, 0], ["Y", "4i", 0.3332, 0, 0.3342], ["Cu", "4i", 0.3906, 0, 0.7178], ["Au", "4i", 0.0605, 0, 0.3845], ["Au", "4i", 0.2857, 0, 0.9337]], "relaxed_in": "r²SCAN", "starting_structure": "a calculated one from the Alexandria database"}, "values": {"sites": {"Au1": {"isomer_shift_mm_per_s": null, "quadrupole_splitting_mm_per_s": 3.71, "Vzz_1e21_V_per_m2": 34.9, "asymmetry": 0.1, "Vzz_axis": "at 89° to its shortest bond (to Cu)"}, "Au2": {"isomer_shift_mm_per_s": null, "quadrupole_splitting_mm_per_s": 3.79, "Vzz_1e21_V_per_m2": 35.2, "asymmetry": 0.31, "Vzz_axis": "at 89° to its shortest bond (to Cu)"}}}, "ground_state": {"method": "r²SCAN", "program": "dft", "energy_above_hull_meV_per_atom": 56, "magnetic_order": "none"}, "notes_on_the_results": {"notes": ["The parameters are for atoms at rest. Velocities are for the γ ray of 77.3 keV. The splitting has the sign of eQVzz, for the ground level's tabulated quadrupole moment Q of +547 mb (Stone, IAEA, INDC(NDS)-0833, 2021). A site's number counts its element's sites in the structure's order.", "At Au1 the isomer shift comes out as +5.53 mm/s.", "At Au2 the isomer shift comes out as +5.41 mm/s.", "By Löwdin's projections in the DFT code, Au1's d orbitals hold 9.65 electrons, and dxy + dx²−y² − (dxz + dyz)/2 − dz² is −0.03, with z along the axis of Vzz; Au2's d orbitals hold 9.65 electrons, and dxy + dx²−y² − (dxz + dyz)/2 − dz² is −0.03, with z along the axis of Vzz. These counts move charge from anions to cations, so they compare only between sites with like neighbours, and to about 0.03 electron. A positive imbalance makes Vzz more positive, but uneven p orbitals, which aren't counted, often outweigh it.", "The isomer shift is against a source in Pt, from the density at the nucleus by a straight line that is fitted to the measured shifts of 12 sites. It misses those by nearly a fifth of their range, so the shift isn't given as a value."]}, "run_times": {"this_property": ["r²SCAN single point with electric field gradients (9 atoms, 2,268 k-points): 2.5 min on 16 vCPUs (Intel Xeon).", "r²SCAN single point with electric field gradients on a coarser k-mesh as a check (9 atoms, 1,080 k-points): 3.1 min on 4 vCPUs (Intel Xeon).", "r²SCAN single point (9 atoms, 525 k-points): 20 s on 16 vCPUs (AMD EPYC).", "Together these used 57 vCPU-minutes."]}}